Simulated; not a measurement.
{"formula": "Pd3Cu2Ga", "space_group": "Cmmm", "property": "optical response and colour of a metal", "method": {"name": "r²SCAN", "program": "dft", "known_error": "In our tests on 21 metals, its reflectance near 633 nm missed the measured one by 4 percentage points in the median, but by 19 to 28 in copper, TiN and AuAl₂, and in an earlier test by 38 in VN."}, "notes": ["The spectrum is that of independent particles, without local fields or spin–orbit coupling. The free electrons' damping isn't calculated, but taken as 0.1 eV. The transitions between bands are smeared by 0.1 eV, and their lifetimes, which would smooth peaks and dips, are left out.", "A reflectance is a flat surface's at normal incidence, and the colour is that of its mirror reflection in daylight. They and ε are means over polarisations. The film is free-standing and has that mean ε, and the sunlight is AM1.5G. The sphere is far smaller than the wavelength, and a value for a range is a mean over photon energy.", "r²SCAN puts the filled d bands of Cu too high, so any transitions from them begin too low, in a true metal by some tenths of an eV.", "The lowest plasmon is taken as the first energy at which ε₁ rises through zero with an ε₂ under 2, or under 5 if that zero is sharp."], "structure": {"cell": {"a": 4.103, "b": 12.336, "c": 6.418}, "sites": [["Pd", "4k", 0, 0, 0.2458], ["Pd", "8n", 0, 0.3314, 0.2567], ["Cu", "2b", 0.5, 0, 0], ["Cu", "2c", 0.5, 0, 0.5], ["Cu", "4i", 0, 0.1676, 0], ["Ga", "4j", 0, 0.1585, 0.5]], "relaxed_in": "r²SCAN", "starting_structure": "a calculated one from the Alexandria database"}, "values": {"unscreened_plasma_energy_of_free_electrons_eV": 5.73, "least_unscreened_plasma_energy_over_polarisations_eV": 4.91, "polarisation_of_plasmon_and_onset": "along c", "lowest_plasmon_eV": null, "interband_onset_eV": null, "reflectance_percent": {"450 nm": 53, "550 nm": 59, "633 nm": 60, "650 nm": 60}, "permittivity_at_633_nm": {"ε1": -6.3, "ε2": 17}, "interband_ε2": {"0.5 eV": 49, "0.75 eV": 24, "1 eV": 22, "1.25 eV": 23, "1.5 eV": 21, "2 eV": 17, "3 eV": 9.5, "5 eV": 5.2}, "plasmonic_quality_−ε1/ε2_at_633_nm": 0.36, "colour_CIELAB": {"L*": 81, "a*": -1, "b*": 5, "C*": 5}, "sunlight_absorbed_by_an_opaque_piece_percent": 35, "daylight_through_a_10_nm_film_percent": 28, "width_of_hyperbolic_range_eV": 0.0, "absorption_of_a_small_sphere_in_water_um2_per_um3": {"400 to 700 nm": 21, "700 to 1350 nm": 5.2}, "mean_interband_ε2_from_800_to_2500_nm": 25}, "ground_state": {"method": "r²SCAN", "program": "dft", "energy_above_hull_meV_per_atom": 14, "magnetic_order": "none"}, "notes_on_the_results": {"notes": ["The free electrons' plasma energy is 5.73 eV (5.3 along a, 4.9 along b and 6.8 along c). The plasmon is given for light polarised along c, where the crystal conducts best. That polarisation's ε₁ first rises through zero at 4.47 eV, but with an ε₂ of 5.1 that is too damped to count as a plasmon. That polarisation has no plasmon up to 24 eV.", "For light polarised along c, the ε₂ of the transitions between bands is already over 1 at 0.3 eV, the lowest energy that is looked at, so no onset is given.", "The absorption of a small sphere of it in water has no strong, clear peak between 0.5 and 5 eV, but rises to 65 μm² per μm³ by 5 eV. The sphere's plasmon needs ε₁ near −3.5 and a small ε₂.", "From 5.81 eV to 6.30 eV, ε₁ is negative for one polarisation and positive for another, and that is the widest of several such stretches. But to count as hyperbolic it has to be larger in size than ε₂ in both, and no such range is 0.05 eV wide. Within that stretch it comes nearest at 6.10 eV, where ε is 0.11 + 5.5i along a, 0.09 + 5.5i along b and −0.11 + 5.1i along c."]}, "run_times": {"this_property": ["r²SCAN single point with independent-particle optics (12 atoms, 384 k-points, 189 bands, k·p interpolation between the k-points): 3.0 min on 4 vCPUs (AMD EPYC)."]}}